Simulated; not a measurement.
{"step": "AlH(acac)* → AlH* + acac*", "abbreviations": {"acac": "acetylacetonate, C5H7O2"}, "face": "NiAl(110)", "about": "Part of a network of reactions for the thermal atomic layer deposition of NiAl on itself. The slab was cut from the crystal at rev-vdW-DF2's lattice (a = 2.881 Å), and is 6.2 Å thick, with its lowest 50% of atoms held and Al and Ni outermost. In rev-vdW-DF2 it had the lowest surface energy of 8 endings of 5 low-index faces that aren't polar, each in its smallest cell, at chemical potentials midway between those of the film's equilibria with its two neighbouring solids. In rev-vdW-DF2's tests of this slab with Cl, CO and an adatom, a finer k-mesh than the energies' moved an energy of adsorption by up to 0.02 eV (1.2%), a wider cell (where the site was the same) by 0.01 eV (1.1%), and more held layers by 0.04 eV (2.9%), where the percentages are of those energies' mean size.", "method": "Plane-wave PAW DFT in our DFT code. rev-vdW-DF2 made the structures and vibrations, from starts that learned potentials proposed, and r²SCAN+rVV10, optB88-vdW and RPBE are single points on those structures. optB88-vdW is close kin to rev-vdW-DF2, so their agreement shows little, and RPBE has no dispersion, so it binds large fragments too weakly. A star marks what is adsorbed. Each fragment is alone in its cell on a clean face, where a film that grows is crowded and rough. Energies are electronic, with no zero-point energy unless they say so. The slab is Al32Ni32, with its lowest 32 atoms held, in a cell of 0.94 nm² by 25 Å, with a dipole correction. Its k-mesh is 2×2 shifted for structures and 3×3 for energies, which are extrapolated from a Gaussian smearing of 0.2 eV. Each energy had a search for lower electronic states. rev-vdW-DF2's also tested for a magnet, and the other methods have spin only where it found one. Wavenumbers are with the slab held still, so by the reduced mass the stretch of a bond to one of its atoms is too low, by up to about half where that atom is much the lighter. Reactants and products are each at their lowest found, and apart, from runs that aren't among those timed here. Atoms count as bonded within 1.22 times the sum of their covalent radii plus 0.1 Å, and hollows of different stacking aren't told apart.", "search": "The learned potential PET-MAD began 64 scans, and refined the lowest, which it also tried at 24 other places. Another learned potential climbed from 32 copies of the lowest tops. DFT tried 2 of the lowest paths, and a lower one may exist. Moves between sites and conformers are taken to be faster than the step. One calculator jumped between all these structures, which is the likely cause of any warning on its trajectory's energy.", "known_errors": ["Against 15 barriers of small molecules on Ru, Rh, Ir and NiAl, derived from measurements (three are those of functionals that match molecular beams, one of them RPBE), the mean absolute error was 0.41 eV (46% of the mean size) in rev-vdW-DF2, 0.50 (55%) in r²SCAN+rVV10, 0.35 (39%) in optB88-vdW and 0.16 (18%) in RPBE. On average rev-vdW-DF2 put the 7 from the gas 0.56 eV (77%) too low, the 5 splittings on the surface 0.29 eV (31%) too low and the 3 recombinations 0.28 eV (22%) too high. In rev-vdW-DF2, 29 differences between them of over 0.2 eV (0.87 on average) were 58% off, and 86% had the right sign. So rev-vdW-DF2 missed our pass mark (0.2 eV and 25%, with differences under 50% off and 85% right in sign). RPBE met it. Trends between faces are barely tested. No measured case had a halogen, a precursor or a large ligand, or was on Mo or a silicide.", "In all 26 whole reactions that were checked against tabulated enthalpies (of metal halides, carbonyls and RuO₄), all four methods put the way from the gaseous precursor to the film too far uphill, by a mean 1.6 to 1.9 eV a molecule (47% to 57% of the mean size). Their spread doesn't show this error, and how it's shared among the steps is unknown.", "A random 162 steps were searched again on PET-MAD alone, about three times as hard and from another seed. In rev-vdW-DF2 its top was over 0.1 eV lower (about 14% of a typical barrier) in 24, and that much higher in 11. Only 10 of the lower ones were converged saddles that lead to the products, and those were at most 0.5 eV lower.", "As a test of the program alone, VASP made r²SCAN+rVV10 single points on the same structures for 1099 steps of smaller fragments without spin. Its barriers differed from our DFT code's by a mean 0.004 eV (0.6% of their mean size), and by at most 0.03."], "outcome": "The top is a saddle that was converged on DFT's forces, with a negative curvature along its mode. DFT relaxations from its two sides gave the structures before and after it. Those could stop at 0.05 eV/Å, so either may be a shelf and no true minimum.", "top_above_the_reactants_eV": {"rev-vdW-DF2": 1.42, "r²SCAN+rVV10": 1.69, "optB88-vdW": 1.32, "RPBE": 1.76, "range": "0.44 eV, 28% of their mean size (0.37 eV without RPBE)"}, "reaction_energy_eV": {"rev-vdW-DF2": 1.14, "r²SCAN+rVV10": 1.31, "optB88-vdW": 1.05, "RPBE": 1.34, "range": "0.29 eV, 24% of their mean size (0.26 eV without RPBE)", "signs": "agree"}, "rates": {"about": "By transition-state theory, at kT/h over the highest in free energy of the top and the two sides, with no tunnelling, diffusion or count of equivalent paths. Where two fragments meet, a constant is per site, and is to be multiplied by both coverages. The adsorbate's atoms vibrate harmonically on a rigid slab, with imaginary modes and those under 50 cm⁻¹ raised to that, which understates the entropy of what is loosely bound.", "°C": [200, 300, 400], "forward": {"rev-vdW-DF2_zero_point_change_to_the_top_eV": -0.07, "rev-vdW-DF2_prefactor_over_the_top_at_300_°C_per_s": "1.3e+13", "log10_rate_constant_per_s": {"rev-vdW-DF2": [-1.3, 1.3, 3.1], "r²SCAN+rVV10": [-4.2, -1.1, 1.1], "optB88-vdW": [-0.3, 2.1, 3.8], "RPBE": [-4.9, -1.7, 0.5], "range": [4.6, 3.8, 3.3], "range_without_RPBE": [3.9, 3.2, 2.7]}}, "backward": {"rev-vdW-DF2_zero_point_change_to_the_top_eV": -0.02, "rev-vdW-DF2_prefactor_over_the_top_at_300_°C_per_s": "3.6e+12", "log10_rate_constant_per_s": {"rev-vdW-DF2": [9.8, 10.3, 10.6], "r²SCAN+rVV10": [8.8, 9.5, 9.9], "optB88-vdW": [9.9, 10.3, 10.7], "RPBE": [8.3, 9.1, 9.6], "range": [1.6, 1.2, 1.1], "range_without_RPBE": [1.1, 0.8, 0.8]}}}, "in_rev-vdW-DF2": {"apart": {"AlH(acac)*": "Al to 2 Al and 2 Ni; H to 1 Ni", "AlH*": "Al to 2 Al and 2 Ni", "acac*": "O to 1 Al (×2)"}, "along_the_path": {"before": {"eV_against_the_top_on_the_structures_mesh": -1.07, "parting_Al1–O15_Å": 1.85, "bonded": "Al to 1 Ni"}, "top": {"eV_against_the_top_on_the_structures_mesh": 0.0, "parting_Al1–O15_Å": 2.68, "bonded": "Al to 2 Al and 2 Ni; O to 1 Al (×2)"}, "after": {"eV_against_the_top_on_the_structures_mesh": -0.07, "parting_Al1–O15_Å": 3.43, "bonded": "Al to 2 Al and 2 Ni; O to 1 Al (×2)"}}, "at_the_top": {"bonds_to_the_slab_Å": {"Al1–Ni(s)": [2.3, 2.55], "Al1–Al(s)": [2.81, 2.83], "O7–Al(s)": [1.91], "O15–Al(s)": [1.91]}, "own_bonds_Å": {"C2–C6": 1.5, "C6–O7": 1.3, "C6–C8": 1.41, "C8–C10": 1.4, "C10–C11": 1.5, "C10–O15": 1.3, "Al1–H16": 1.59}, "bader_charge_e": -0.2, "bader_charges_e": {"Al1": 1.52, "C2": 0.01, "C6": 0.73, "O7": -1.34, "C8": -0.03, "C10": 0.72, "C11": 0.01, "O15": -1.34}, "work_function_eV": {"clean": 4.89, "with_it": 3.71}, "d_band_centre_of_the_bonded_atoms_when_clean_eV": -1.53, "largest_move_of_a_slab_atom_Å": 0.25, "wavenumbers_cm-1": "110i 37 45 70 82 98 121 123 138 166 179 187 268 310 358 404 429 481 511 521 619 624 799 925 928 994 1002 1005 1010 1177 1248 1320 1339 1345 1404 1405 1409 1423 1471 1513 1849 2900 2906 2977 2978 3047 3047 3105", "structure_Å": "Al1 0.00 0.00 1.76; C2 4.14 1.49 3.72; H3 4.92 1.73 2.97; H4 4.32 2.07 4.63; H5 4.25 0.41 3.94; C6 2.80 1.74 3.12; O7 2.51 1.07 2.05; C8 1.93 2.70 3.67; H9 2.27 3.19 4.58; C10 0.74 3.18 3.11; C11 0.05 4.38 3.68; H12 -1.00 4.12 3.90; H13 0.54 4.76 4.59; H14 0.01 5.17 2.91; O15 0.20 2.66 2.05; H16 -0.04 -0.08 3.35; Al(s) -1.97 0.88 -0.05; Al(s) 1.51 -1.58 -0.05; Ni(s) 0.57 0.77 -0.33; Ni(s) -1.01 -1.45 -0.08; Al(s) 3.07 0.85 0.25; Al(s) -0.20 3.15 0.24"}}, "run_times": ["a search for a fragment's poses with the learned potential PET-MAD (80 atoms): 948 s on 16 vCPUs (AMD EPYC).", "a search for a step's saddles with the learned potential PET-MAD (80 atoms): 3,731 s on 16 vCPUs (AMD EPYC).", "rev-vdW-DF2 search for a saddle and its ends in our DFT code, with the learned potential PET-MAD choosing the steps (80 atoms): 2,013 s on 16 vCPUs (AMD EPYC).", "rev-vdW-DF2 relaxation of a slab in our DFT code (64 atoms): 23 s on 16 vCPUs (AMD EPYC).", "rev-vdW-DF2 single point on a slab in our DFT code, with a search for lower electronic states, 3 runs (64 to 80 atoms): 12 to 214 s each on 16 vCPUs (AMD EPYC).", "r²SCAN+rVV10 single point on a slab in our DFT code, with a search for lower electronic states, 2 runs (64 to 80 atoms): 68 to 138 s each on 16 vCPUs (AMD EPYC).", "optB88-vdW single point on a slab in our DFT code, with a search for lower electronic states, 2 runs (64 to 80 atoms): 25 to 58 s each on 16 vCPUs (AMD EPYC).", "RPBE single point on a slab in our DFT code, with a search for lower electronic states, 2 runs (64 to 80 atoms): 17 to 24 s each on 16 vCPUs (AMD EPYC).", "searches for saddles and their ends with a learned potential, and not DFT (80 atoms): 30 s on one shared H100.", "rev-vdW-DF2 force constants of an adsorbate by finite differences in our DFT code, 3 runs (80 atoms): 456 to 612 s each on 16 vCPUs (AMD EPYC)."]}